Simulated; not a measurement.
{"formula": "ScIn(BO3)2", "space_group": "R-3", "property": "surface energy and band edges", "of": {"face": "(1 0 -1 4)", "termination": "2 O, with ScInB2O2 at 0.81 Å beneath it as cut"}, "method": {"name": "r²SCAN on a slab, with HSE06 for the band edges that are marked so", "program": "dft", "known_error": "In our tests on ten faces, ionisation energies were on average 0.4 eV off in HSE06 and 0.8 in r²SCAN, and up to 1.1 and 1.7 too low (MgO), and seven faces' affinities 0.3 and 0.4 eV off on average, and up to 0.9 and 1.2; the surface energy is untested."}, "notes": ["The band edges are the crystal's own, and leave out the face's states in the gap.", "The cut breaks 5.5 In–O (2.18 Å) and 5.5 Sc–O (2.12 Å) bonds per nm², for the two new faces together.", "The slab is bare and stoichiometric. A learned potential (PET-OMat) chose its cut and starting positions, from which r²SCAN relaxed it, with its middle held. A reconstruction may have been missed.", "The remaining notes are on the crystal's structure and ground state.", "The gap in r²SCAN is typically 20 to 30% too narrow, by our tests."], "structure": {"cell": {"a": 4.804, "c": 15.387}, "sites": [["Sc", "3a", 0, 0, 0], ["In", "3b", 0, 0, 0.5], ["B", "6c", 0, 0, 0.2503], ["O", "18f", 0.0084, 0.2907, 0.7493]], "relaxed_in": "r²SCAN", "starting_structure": "a calculated one, made by putting other elements into a structure from the Materials Project or the Crystallography Open Database and relaxing it with the learned potential PET-OMat", "slab": {"atoms": 60, "thickness_A": 16.9, "surface_cell": {"a": 4.8, "b": 7.55, "gamma": 90.0}}}, "values": {"surface_energy_J_per_m2": 0.95, "ionisation_energy_eV": 7.56, "electron_affinity_eV": 2.73, "ionisation_energy_hse06_eV": 8.39, "electron_affinity_hse06_eV": 2.41, "gap_at_face_eV": 3.89, "filled_surface_states_above_valence_top_eV": 0.53, "empty_surface_states_below_conduction_bottom_eV": 0.41, "tensile_surface_stress_averaged_over_directions_N_per_m": 1.6, "outer_atoms_move_out_from_slab_middle_A": {"O": -0.04}}, "ground_state": {"method": "r²SCAN", "program": "dft", "energy_above_hull_meV_per_atom": 0, "magnetic_order": "none"}, "notes_on_the_results": {"notes": ["Another cut of this face gives 0.95 J/m²."]}, "run_times": {"this_property": ["The learned potential PET-OMat, first guess at the structure, which DFT may not use (10 atoms): 9 s on 4 vCPUs (AMD EPYC).", "The learned potential PET-OMat, screening and relaxations of candidate slabs, 3 runs (at most 128 atoms): from 1.8 min (1 face) to 12 min (14 faces) on 16 vCPUs (AMD EPYC), summing to 18 min.", "r²SCAN relaxation in a fixed cell, 10 runs (cell with vacuum): from 19 s (30 atoms, 12 k-points, 7 steps) to 2.1 min (180 atoms, 4 k-points, 5 steps) on 16 vCPUs (Intel Xeon), summing to 6.7 min.", "r²SCAN single point, 11 runs (cell with vacuum): from 14 s (30 atoms, 20 k-points) to 1.8 min (180 atoms, 6 k-points) on 16 vCPUs (Intel Xeon), summing to 7.1 min.", "r²SCAN single point, 7 runs: from 12 s (10 atoms, 135 k-points) to 64 s (40 atoms, 6 k-points, cell with vacuum) on 4 vCPUs (Intel Xeon), summing to 4.3 min.", "r²SCAN single point with band energies, 5 runs (cell with vacuum): from 45 s (50 atoms, 20 k-points, bands at 38 k-points) to 7.0 min (180 atoms, 6 k-points, bands at 14 k-points) on 16 vCPUs (Intel Xeon), summing to 10 min.", "r²SCAN single point with band energies, 2 runs (10 atoms, bands at 1 k-point): 5 s (4×4×4 k-mesh) and 5 s (81 k-points) on 4 vCPUs (Intel Xeon).", "HSE06 single point with band energies (10 atoms, 4×4×4 k-mesh, bands at 1 k-point): 11 s on 16 vCPUs (AMD EPYC).", "HSE06 single point, 5 runs (cell with vacuum): from 50 s (30 atoms, 9 k-points) to 6.3 min (120 atoms, 4 k-points) on 16 vCPUs (Intel Xeon), summing to 10 min.", "Together these used 14 vCPU-hours.", "These runs were for 5 cuts of its faces together."]}}